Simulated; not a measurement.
{"formula": "Y2TiPt4Si3", "space_group": "P-4m2", "property": "orbital make-up of the electronic states", "method": {"name": "r²SCAN, with Löwdin's projections of the states", "program": "our DFT code", "known_error": "In our tests on 61 crystals, our DFT code and VASP agreed within 0.05 eV on a centre and 1 point on a share nine times in ten, but another choice of orbitals often changes a share by 10 to 60% of itself, and typically moves a centre by 0.1 eV, or by 0.3 for an early metal's d and 0.7 for a metal's p."}, "notes": ["Our DFT code projects the states on free atoms' orbitals, made orthogonal by Löwdin's method, and our own script averages over energy, so counts and shares are approximate.", "A shell's centre is the mean energy of the middle 80% of its filled states, over all its element's atoms, and its marks are the means around their 10% and 90% points. Its count includes its share of the bonds, so a formally empty shell has one too.", "Energies are from the Fermi level, and states are counted down to −12 eV, or −17 for Y 4d, Ti 3d and Si 3p. A shell may have gaps between its marks, so its centre is a mean and needn't be a level. Weight in a distant band can pull a mark far out, and the centre too.", "Densities of states are of both spins, and are converged to about 5%, except beside narrow peaks and in dips. Those at the Fermi level are averaged over about 0.1 eV, so beside a steep edge they take in its tail.", "The rest of the states lies in shells that aren't named, such as most elements' outer s, or in no orbital, as between the atoms. Most metals' empty p shells aren't projected on, so their neighbours' counts and shares take in part of that weight.", "The d shell of Y is wide enough to take in part of the neighbours' states, so its weight in the filled states and at the Fermi level can be too high.", "These states are calculated without spin–orbit coupling, which would split Pt 5d."], "caution": "The crystal's structure or ground state is in some doubt; see the notes after the results.", "values": {"filled_shells": {"Y 4d": {"electrons_per_atom": 2.1, "centre_eV": -2.75, "lower_mark_eV": -7.5, "upper_mark_eV": -0.2}, "Ti 3d": {"electrons_per_atom": 2.9, "centre_eV": -2.24, "lower_mark_eV": -5.4, "upper_mark_eV": -0.2}, "Pt 5d": {"electrons_per_atom": 8.9, "centre_eV": -4.41, "lower_mark_eV": -6.2, "upper_mark_eV": -2.4}, "Si 3p": {"electrons_per_atom": 3.0, "centre_eV": -4.01, "lower_mark_eV": -6.7, "upper_mark_eV": -0.7}}, "states_at_the_fermi_level_per_eV_per_atom": 0.75, "mean_states_per_eV_per_atom_in_ranges_from_the_fermi_level": {"−1.5 to 0 eV": 0.54, "−0.3 to 0 eV": 0.78, "0 to 0.3 eV": 0.55, "0 to 1.5 eV": 0.43}, "shares_at_the_fermi_level_percent": {"Pt 5d": 27, "Y 4d": 23, "Ti 3d": 19, "Si 3p": 18, "the rest": 13}, "states_at_the_fermi_level_per_eV_per_atom_of_its_element": {"Y 4d": 0.85, "Ti 3d": 1.4, "Pt 5d": 0.51, "Si 3p": 0.44}}, "structure": {"cell": {"a": 4.097, "c": 10.48}, "sites": [["Y", "2g", 0, 0.5, 0.2602], ["Ti", "1a", 0, 0, 0], ["Pt", "1c", 0.5, 0.5, 0.5], ["Pt", "1d", 0, 0, 0.5], ["Pt", "2g", 0, 0.5, 0.8596], ["Si", "1b", 0.5, 0.5, 0], ["Si", "2g", 0, 0.5, 0.6348]], "relaxed_in": "r²SCAN", "starting_structure": "a calculated one from the Alexandria database"}, "ground_state": {"method": "r²SCAN", "program": "our DFT code", "energy_above_hull_meV_per_atom": 59, "magnetic_order": "antiferromagnetic", "kind_of_order_is_decided_in_this_method": false}, "notes_on_the_results": {"notes": ["Within 1.5 eV of the Fermi level the density of states, per eV and atom and averaged over about 0.1 eV, is highest (0.80) at −0.15 eV. It stays above half of that from −1.93 to +0.47 eV, which reaches beyond those 1.5 eV. Within 1.5 eV of the Fermi level it is lowest (0.20) at +0.90 eV.", "The remaining notes are on the crystal's structure and ground state.", "The magnetic order is undecided, since the lowest states are too close to rank with confidence. DFT often gives a metal weak moments that the real one lacks, so this one's may not be real.", "Spin–orbit coupling takes the ground state's largest spin moment from 0.29 to 0.16 μB."]}, "run_times": {"this_property": ["Our DFT code, r²SCAN single point with density of states (20 atoms, 243 k-points, 1,024-point k-mesh for the density of states, spin-polarised): 1.7 min on 16 vCPUs (AMD EPYC)."]}}